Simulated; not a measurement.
{"formula": "Ba2ZnHfS5", "space_group": "Cmc2_1", "property": "dielectric response", "method": {"name": "r²SCAN perturbation theory for the field, and r²SCAN+rVV10 finite displacements for the vibrations, at 0 K", "program": "dft"}, "notes": ["In our tests on crystals that have gaps under 1.5 eV and no Pb or Bi, the electronic permittivity was up to 40% off.", "The indices and the reflectance, at normal incidence, hold well below the gap and above the vibrations, and the polarisability is by Clausius and Mossotti's relation. A single permittivity is a mean over directions, and the single index and the reflectance follow from the mean electronic permittivity. The principal indices are listed lowest first, and the birefringence is their spread.", "Tensors have x along a and y in the plane of a and b, and a Born tensor is that of the atom at its site's listed position, with a row for each direction of the field. An element's sites are numbered in the structure's order.", "The listed frequencies are harmonic, at Γ and transverse, with each degenerate set given once. Stability away from Γ wasn't calculated.", "The static permittivity is for a cell that keeps its shape, so it leaves out any part from a piezoelectric strain.", "The values leave out spin–orbit coupling.", "The remaining notes are on the crystal's structure and ground state.", "The gap in r²SCAN+rVV10 is typically 20 to 30% too narrow, by our tests."], "caution": "Some of these results are doubtful; see the notes after them.", "values": {"static_permittivity": 20.7, "electronic_permittivity": 5.7, "ionic_permittivity": 15.0, "refractive_index": 2.39, "principal_refractive_indices": [2.275, 2.379, 2.505], "birefringence": 0.23, "reflectance_below_the_gap": 0.168, "electronic_polarisability_Å3_per_formula_unit": 32.3, "static_permittivity_tensor": [[35.7, 0, 0], [0, 13.2, 0], [0, 0, 13.4]], "electronic_permittivity_tensor": [[6.27, 0, 0], [0, 5.66, 0], [0, 0, 5.18]], "born_charges_e": [{"site": "Ba1", "mean": 2.78, "tensor": [[2.47, 0, 0], [0, 2.92, 0.64], [0, 0.55, 2.96]]}, {"site": "Ba2", "mean": 2.77, "tensor": [[2.52, 0, 0], [0, 2.89, -0.47], [0, -0.04, 2.89]]}, {"site": "Zn", "mean": 1.78, "tensor": [[2.1, 0, 0], [0, 1.61, 0.52], [0, 0.4, 1.62]]}, {"site": "Hf", "mean": 4.85, "tensor": [[6.91, 0, 0], [0, 4.71, 0.08], [0, -0.19, 2.94]]}, {"site": "S1", "mean": -2.18, "tensor": [[-2.31, 0, 0], [0, -2.73, -0.14], [0, 0.08, -1.51]]}, {"site": "S2", "mean": -2.64, "tensor": [[-4.03, 0, 0], [0, -1.36, 0.06], [0, -0.03, -2.54]]}, {"site": "S3", "mean": -2.57, "tensor": [[-3.59, 0, 0], [0, -1.82, -0.02], [0, -0.09, -2.29]]}, {"site": "S4", "mean": -2.45, "tensor": [[-1.9, 0, 0], [0, -3.31, -0.08], [0, -0.03, -2.15]]}, {"site": "S5", "mean": -2.33, "tensor": [[-2.17, 0, 0], [0, -2.91, -0.12], [0, -0.03, -1.92]]}], "infrared_active_frequencies_cm-1": [44, 50, 52, 54, 65, 76, 78, 80, 80, 87, 90, 92, 105, 107, 109, 126, 138, 150, 186, 187, 193, 201, 207, 209, 217, 224, 226, 235, 237, 245, 250, 259, 265, 275, 282, 288, 295, 302, 329, 329, 334, 348], "permittivity_that_each_adds": [0.52, 4.9, 0.08, 0.05, 0.06, 0.07, 0.23, 0.58, 0.68, 0.01, 0.04, 0.16, 0.11, 0.07, 0.17, 0.1, 0.0, 3.58, 0.07, 0.03, 0.02, 1.31, 0.53, 0.28, 0.04, 0.0, 0.53, 0.09, 0.02, 0.0, 0.31, 0.0, 0.07, 0.09, 0.05, 0.0, 0.06, 0.01, 0.03, 0.05, 0.02, 0.01], "other_optical_frequencies_cm-1": [40, 64, 76, 82, 156, 195, 207, 233, 294], "highest_polar_longitudinal_frequency_cm-1": 352}, "structure": {"cell": {"a": 3.94, "b": 17.849, "c": 12.592}, "sites": [["Ba", "4a", 0, 0.1128, 0], ["Ba", "4a", 0, 0.1273, 0.3781], ["Zn", "4a", 0, 0.443, 0.2429], ["Hf", "4a", 0, 0.2086, 0.6736], ["S", "4a", 0, 0.0627, 0.6437], ["S", "4a", 0, 0.2881, 0.0408], ["S", "4a", 0, 0.3063, 0.3105], ["S", "4a", 0, 0.3457, 0.6857], ["S", "4a", 0, 0.499, 0.4028]], "relaxed_in": "r²SCAN+rVV10", "starting_structure": "a calculated one from the Alexandria database"}, "ground_state": {"method": "r²SCAN+rVV10", "program": "dft", "energy_above_hull_meV_per_atom": 33, "magnetic_order": "none"}, "notes_on_the_results": {"notes": ["The least direct gap is only 1.42 eV in r²SCAN+rVV10, whose gaps are usually too narrow, so the electronic permittivity and the figures that grow with it may be too large. In our tests r²SCAN's ε∞ was 7% above measurement in GaAs, but 29% in Cu₂O, whose band edge has d states.", "Of the 15.0 that the ions add to the mean permittivity, 4.90 comes from the vibration at 50 cm⁻¹ (kinetic energy 71% Hf and 23% Ba), 3.58 from that at 150 cm⁻¹ (86% S) and 1.31 from that at 201 cm⁻¹ (75% S and 18% Hf). The lowest vibration that adds 0.1 or more is at 44 cm⁻¹ (35% Hf, 29% Ba, 25% S and 11% Zn), and adds 0.52. The polar vibrations' mean frequency, weighted by what each adds and taken over inverse squares, is 73 cm⁻¹.", "The lowest optical vibration's kinetic energy is 92% Hf, and the highest one's 69% S and 29% Zn."], "on_the_method": {"known_error": "In our tests against measurements, in r²SCAN, electronic permittivities over 5, in transition metals' compounds, were typically 16% too high (12 crystals), and static ones from 20 to 40 were 16% off (20, mostly measured at room temperature)."}}, "run_times": {"this_property": ["r²SCAN+rVV10 finite-difference Γ-point phonons with their ground state (18 atoms, 81 k-points): 11 min on 16 vCPUs (Intel Xeon).", "r²SCAN DFPT permittivity and Born charges with their ground state (18 atoms, 81 k-points, further k-points of its own for the field's response): 66 s on 16 vCPUs (AMD EPYC).", "Together these used 3.2 vCPU-hours."]}}